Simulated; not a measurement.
{"material": "amorphous SiO₂/largely crystalline HfO₂ with an oxide layer of 75% Li and 25% Th", "family": "dipole layers between amorphous silica and largely crystalline hafnia", "design": {"dopant": "Th", "codopant": "Li", "share": 75}, "added_cations_1e14_per_cm2": {"Li": 5.44, "Th": 1.81}, "method": "Learned potentials made this structure. NEP89 quenched the two films, and PET-MAD relaxed them, and then, with every mass set to 25 u, melted the middle of the stack at 5000 K, held it at 3200 K for 4.5 ps, cooled it to 1400 K in 9 ps and then to 100 K, and relaxed it. r²SCAN at 500 eV (PAW, Γ point, dipole correction) then relaxed it for up to 12 steps, towards 0.12 eV/Å. Atoms tagged 0 stayed where the potentials put them, and those tagged 2 moved as one body. The undoped stacks' and crystalline oxides' values were calculated beforehand in the DFT code, with the same PAW files. A threshold shift is the vacuum step of a blank, which is the same stack with a layer of HfO₂, less this stack's.", "check_against_measurements": "This method missed its check: for six elements, differences between mean shifts were 0.32 V off, where 0.25 was allowed and predicting no change gives 0.44. That supports a large change's direction, and not its size. The other quantities are unchecked. No measured shift was compared for Li. No measured shift was compared for Th.", "limits": "There is no silicon channel, gate metal or fixed charge, and the layer was put at the interface by hand. The potentials have no explicit long-range electrostatics. PET-MAD's energies favour large dipoles more than r²SCAN's do, so it probably exaggerates differences between layers. The slab's free faces can set its gap. The melt's height is fixed by an assumed volume for each oxide, which the added thickness mostly repeats.", "note": "This is one small glass. Its step scatters from glass to glass by 0.6 to 1.2 V, depending on the layer, so only the mean of many is a prediction. A state's shares are as the DFT code divides it among the atoms, and another division would give other shares.", "zero_of_the_shifts": "The blank only adds HfO₂ to HfO₂, which should shift nothing, yet its vacuum step lies 0.26 ± 0.05 V from that of the stack with no layer, for an unknown cause. So the zero of these shifts is unsure by about that much, and those from the blank were mostly more negative than the measured ones.", "threshold_shift_of_all_cells_V": {"mean": -0.895, "standard_error": 0.072, "cells": 128, "mean_from_the_stack_with_no_layer": -0.631}, "r2SCAN": {"vacuum_step_hafnia_less_silica_eV": -0.707, "slab_gap_eV": 4.23, "highest_filled_state_shares": {"Si": 0.0, "O": 0.95, "Hf": 0.05, "Li": 0.0, "Th": 0.0}, "lowest_empty_state_shares": {"Si": 0.03, "O": 0.49, "Hf": 0.28, "Li": 0.03, "Th": 0.17}, "threshold_shift_V": -0.898, "largest_force_left_eV_per_angstrom": 0.087, "dopants": {"Li": {"effective_coordination_number": 3.09, "oxygen_bond_angstrom": 1.963, "share_of_its_oxygens_on_Si": 0.53, "share_of_its_oxygens_on_Hf": 0.68}, "Th": {"effective_coordination_number": 5.73, "oxygen_bond_angstrom": 2.337, "share_of_its_oxygens_on_Si": 0.36, "share_of_its_oxygens_on_Hf": 0.73}}, "Si_O_Si_bridges": 41, "oxygens_on_one_Si": 15, "O_O_bonds": 0}, "structure_from_the_learned_potentials": {"cell_angstrom": [10.5, 10.5, 28.0], "elements": "Si Si O O Si O O Si O Si Si Si O O O O Si Si O O O O Si O O O O O Si O Si O O O O O Si O Si O Si O O O O O O O O O Si O Si Si Si Si O Si O O O O O Si Si O O O O O O Si O Hf O Hf O O O O O O O O O Hf O Hf Hf O O O O O O Hf Hf O Hf Hf O O O O O O Hf Hf O Hf Hf Hf O O Hf O Hf O O Hf O Hf O O Hf Hf O Hf O O O O O O Hf O O O O Hf O Hf O O O O O Li Li Th O O Th O O Li Li Li Li", "tags": "011000010001101000101101010110100101011010111000000101110001111011010101222121111121211212211212111121122221112122212222222212112221112211221111111111111111111", "positions_angstrom": [[4.136, 7.156, 6.294], [7.792, 9.336, 12.781], [8.025, 2.904, 11.199], [8.192, 3.64, 8.612], [0.783, 10.255, 5.946], [3.46, 0.611, 8.978], [5.888, 6.121, 8.512], [4.25, 7.598, 12.036], [10.328, 5.417, 7.891], [1.398, 2.364, 6.439], [1.23, 7.497, 5.865], [4.316, 4.929, 15.22], [8.741, 8.769, 11.582], [1.045, 3.868, 6.015], [3.446, 2.598, 10.463], [9.166, 0.664, 8.811], [3.33, 0.616, 7.37], [4.938, 7.411, 8.909], [4.456, 8.921, 13.006], [4.761, 0.127, 6.831], [4.698, 0.997, 13.848], [2.003, 9.637, 17.696], [5.347, 4.935, 7.49], [5.999, 2.121, 9.282], [4.253, 4.158, 8.4], [8.069, 6.236, 11.899], [7.31, 9.97, 7.047], [1.47, 6.504, 9.747], [9.17, 7.21, 11.261], [4.71, 5.647, 6.175], [7.163, 3.222, 9.875], [0.608, 2.029, 7.82], [0.932, 1.259, 5.31], [2.152, 0.857, 12.116], [3.703, 7.352, 7.853], [5.174, 6.423, 12.587], [5.804, 9.42, 7.115], [5.834, 4.092, 10.494], [9.662, 2.765, 11.524], [8.168, 1.87, 6.665], [0.097, 1.434, 9.209], [9.794, 10.191, 6.542], [8.77, 10.189, 13.77], [6.571, 10.319, 12.282], [2.144, 5.069, 11.981], [0.265, 6.257, 5.422], [1.03, 7.616, 7.494], [5.348, 8.243, 6.047], [2.071, 10.156, 6.964], [5.714, 8.797, 8.619], [7.937, 3.423, 7.039], [10.366, 2.778, 10.092], [8.584, 0.428, 7.289], [2.823, 0.98, 10.569], [4.696, 3.185, 9.643], [1.603, 6.456, 11.354], [6.418, 3.913, 6.862], [10.377, 4.962, 6.328], [2.784, 7.264, 5.437], [4.551, 7.611, 10.436], [1.268, 0.604, 9.914], [0.128, 6.832, 11.975], [10.046, 3.866, 12.612], [0.256, 6.779, 8.659], [4.958, 10.454, 12.637], [2.614, 7.544, 12.046], [2.973, 2.084, 6.741], [9.506, 7.238, 9.618], [0.846, 8.879, 5.095], [7.205, 8.155, 13.657], [8.918, 4.305, 6.084], [8.587, 0.354, 15.266], [3.547, 0.319, 22.841], [10.167, 7.316, 21.378], [6.033, 2.067, 21.078], [8.407, 5.744, 18.827], [6.031, 5.566, 21.085], [2.134, 1.842, 17.007], [7.718, 3.999, 17.847], [0.964, 7.156, 15.662], [3.383, 6.188, 14.708], [7.7, 9.878, 16.216], [0.782, 9.065, 21.085], [6.508, 6.772, 15.627], [0.78, 5.567, 21.091], [6.949, 6.155, 13.715], [1.269, 2.314, 14.283], [2.254, 2.067, 22.47], [3.618, 8.951, 18.729], [8.796, 3.815, 22.846], [8.756, 2.072, 20.882], [5.59, 4.568, 14.278], [9.85, 1.344, 12.231], [3.509, 2.074, 20.886], [6.999, 1.461, 18.439], [10.167, 3.817, 21.375], [5.157, 1.972, 18.377], [0.472, 4.484, 16.084], [0.763, 0.66, 13.446], [8.755, 2.262, 18.818], [6.032, 9.066, 21.082], [8.317, 4.766, 14.502], [9.884, 2.34, 17.16], [3.508, 9.065, 20.889], [3.545, 3.816, 22.844], [8.754, 5.566, 20.889], [2.253, 5.565, 22.474], [0.741, 6.248, 17.471], [10.194, 0.2, 15.626], [6.632, 8.262, 16.781], [2.253, 9.065, 22.473], [0.658, 0.588, 17.348], [8.796, 0.319, 22.836], [8.794, 7.316, 22.848], [7.502, 9.065, 22.47], [10.114, 7.041, 19.097], [10.17, 0.317, 21.369], [6.354, 3.815, 22.895], [3.504, 5.566, 20.888], [7.504, 2.067, 22.466], [3.544, 7.316, 22.843], [4.92, 0.317, 21.371], [6.357, 0.318, 22.896], [1.104, 3.815, 22.902], [3.742, 5.501, 18.622], [7.502, 5.565, 22.473], [4.665, 7.271, 19.271], [8.944, 4.019, 16.212], [1.107, 0.318, 22.896], [1.104, 7.318, 22.905], [6.354, 7.317, 22.898], [4.714, 8.868, 16.956], [4.554, 0.228, 19.169], [10.005, 0.495, 19.043], [4.916, 3.816, 21.37], [8.756, 9.063, 20.887], [4.807, 3.799, 19.212], [2.64, 7.218, 17.749], [0.782, 2.068, 21.082], [4.917, 7.314, 21.372], [9.224, 5.884, 17.023], [3.173, 1.698, 15.255], [4.811, 1.872, 16.445], [9.769, 3.975, 19.324], [8.062, 1.901, 15.116], [7.439, 7.506, 18.418], [1.903, 4.863, 18.344], [8.249, 3.155, 13.541], [6.103, 1.904, 15.058], [2.828, 8.238, 15.546], [3.258, 3.7, 14.821], [4.491, 5.074, 16.813], [1.19, 4.68, 13.973], [2.249, 10.351, 14.812], [4.299, 0.261, 11.173], [8.876, 8.754, 19.068], [1.171, 3.386, 17.529], [4.689, 4.615, 12.388], [5.352, 0.172, 9.638]]}, "structure_after_r2SCAN": {"cell_angstrom": [10.5, 10.5, 28.0], "elements": "Si Si O O Si O O Si O Si Si Si O O O O Si Si O O O O Si O O O O O Si O Si O O O O O Si O Si O Si O O O O O O O O O Si O Si Si Si Si O Si O O O O O Si Si O O O O O O Si O Hf O Hf O O O O O O O O O Hf O Hf Hf O O O O O O Hf Hf O Hf Hf O O O O O O Hf Hf O Hf Hf Hf O O Hf O Hf O O Hf O Hf O O Hf Hf O Hf O O O O O O Hf O O O O Hf O Hf O O O O O Li Li Th O O Th O O Li Li Li Li", "tags": "011000010001101000101101010110100101011010111000000101110001111011010101222121111121211212211212111121122221112122212222222212112221112211221111111111111111111", "positions_angstrom": [[4.136, 7.156, 6.294], [7.693, 9.146, 12.664], [7.976, 2.933, 11.195], [8.192, 3.64, 8.612], [0.783, 10.255, 5.946], [3.46, 0.611, 8.978], [5.888, 6.121, 8.512], [4.146, 7.543, 11.986], [10.328, 5.417, 7.891], [1.398, 2.364, 6.439], [1.23, 7.497, 5.865], [4.2, 4.748, 15.068], [8.605, 8.649, 11.423], [1.045, 3.868, 6.015], [3.455, 2.588, 10.469], [9.166, 0.664, 8.811], [3.33, 0.616, 7.37], [4.938, 7.411, 8.909], [4.399, 8.808, 13.004], [4.761, 0.127, 6.831], [4.632, 0.832, 13.851], [1.766, 9.371, 17.463], [5.347, 4.935, 7.49], [5.994, 2.108, 9.285], [4.253, 4.158, 8.4], [8.001, 6.077, 11.712], [7.31, 9.97, 7.047], [1.462, 6.499, 9.729], [9.093, 7.104, 11.156], [4.71, 5.647, 6.175], [7.143, 3.244, 9.86], [0.608, 2.029, 7.82], [0.932, 1.259, 5.31], [2.072, 0.925, 12.081], [3.703, 7.352, 7.853], [5.027, 6.304, 12.435], [5.804, 9.42, 7.115], [5.825, 4.116, 10.439], [9.609, 2.809, 11.52], [8.168, 1.87, 6.665], [0.09, 1.422, 9.204], [9.794, 10.191, 6.542], [8.731, 9.969, 13.617], [6.49, 10.192, 12.24], [2.176, 5.068, 11.924], [0.265, 6.257, 5.422], [1.03, 7.616, 7.494], [5.348, 8.243, 6.047], [2.071, 10.156, 6.964], [5.714, 8.797, 8.619], [7.937, 3.423, 7.039], [10.337, 2.741, 10.096], [8.584, 0.428, 7.289], [2.794, 0.975, 10.563], [4.695, 3.178, 9.634], [1.543, 6.425, 11.334], [6.418, 3.913, 6.862], [10.377, 4.962, 6.328], [2.784, 7.264, 5.437], [4.465, 7.664, 10.401], [1.255, 0.562, 9.881], [0.05, 6.793, 11.912], [10.125, 3.974, 12.449], [0.256, 6.779, 8.659], [4.888, 10.333, 12.622], [2.507, 7.562, 12.028], [2.973, 2.084, 6.741], [9.469, 7.205, 9.54], [0.846, 8.879, 5.095], [7.131, 7.927, 13.501], [8.918, 4.305, 6.084], [8.451, 0.066, 15.125], [3.207, 0.05, 22.631], [9.827, 7.047, 21.167], [5.693, 1.798, 20.867], [8.117, 5.448, 18.582], [5.691, 5.297, 20.874], [1.95, 1.609, 16.926], [7.456, 3.695, 17.585], [0.763, 6.797, 15.38], [3.244, 5.998, 14.553], [7.45, 9.612, 15.977], [0.442, 8.796, 20.875], [6.293, 6.504, 15.372], [0.44, 5.298, 20.881], [6.803, 5.904, 13.481], [1.073, 2.168, 14.267], [1.914, 1.798, 22.259], [3.343, 8.682, 18.535], [8.456, 3.546, 22.636], [8.416, 1.803, 20.672], [5.38, 4.383, 14.025], [9.682, 1.399, 12.269], [3.169, 1.805, 20.675], [6.724, 1.179, 18.261], [9.827, 3.548, 21.164], [4.886, 1.71, 18.299], [0.225, 4.226, 15.947], [0.631, 0.567, 13.34], [8.478, 1.988, 18.606], [5.692, 8.797, 20.872], [8.05, 4.396, 14.245], [9.67, 2.07, 16.988], [3.168, 8.796, 20.679], [3.205, 3.547, 22.634], [8.414, 5.296, 20.679], [1.913, 5.296, 22.264], [0.459, 5.972, 17.267], [10.019, -0.114, 15.567], [6.374, 7.984, 16.528], [1.913, 8.796, 22.262], [0.45, 0.374, 17.254], [8.456, 0.05, 22.626], [8.454, 7.047, 22.637], [7.162, 8.796, 22.26], [9.802, 6.765, 18.879], [9.83, 0.048, 21.159], [6.014, 3.546, 22.685], [3.164, 5.296, 20.677], [7.164, 1.798, 22.256], [3.204, 7.046, 22.632], [4.58, 0.048, 21.161], [6.017, 0.049, 22.685], [0.764, 3.546, 22.691], [3.462, 5.248, 18.424], [7.162, 5.296, 22.262], [4.366, 7.007, 19.069], [8.706, 3.713, 15.97], [0.767, 0.048, 22.685], [0.764, 7.049, 22.695], [6.014, 7.048, 22.688], [4.448, 8.576, 16.728], [4.276, -0.067, 18.988], [9.737, 0.238, 18.884], [4.576, 3.547, 21.16], [8.416, 8.794, 20.677], [4.51, 3.563, 19.031], [2.338, 6.961, 17.538], [0.442, 1.799, 20.872], [4.577, 7.045, 21.161], [8.943, 5.603, 16.785], [2.993, 1.527, 15.167], [4.587, 1.644, 16.388], [9.454, 3.72, 19.11], [7.88, 1.594, 15.001], [7.143, 7.22, 18.162], [1.627, 4.607, 18.152], [7.62, 2.689, 13.384], [5.967, 1.276, 15.228], [2.57, 8.037, 15.371], [3.117, 3.518, 14.738], [4.353, 4.892, 16.663], [1.115, 4.609, 13.942], [2.091, 10.189, 14.641], [4.212, 0.187, 11.183], [8.544, 8.455, 18.85], [0.918, 3.13, 17.334], [4.175, 4.635, 12.322], [5.326, 0.159, 9.669]]}, "run_times": ["melt and quench of 2 cells with the learned potential PET-MAD, 64 runs (159 atoms): 2,558 to 6,768 s each on 4 vCPUs (AMD EPYC, Intel Xeon).", "r²SCAN relaxation, 128 runs (159 atoms): 116 to 1,027 s each on 16 vCPUs (AMD EPYC, Intel Xeon).", "HSE06 single point, 4 runs (159 atoms): 545 to 753 s each on 16 vCPUs (Intel Xeon)."]}